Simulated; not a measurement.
{"formula": "FrRbVS3", "space_group": "C2/m", "property": "spin–orbit splittings at the band edges", "method": {"name": "r²SCAN with spin–orbit coupling", "program": "dft", "known_error": "In our tests on 11 semiconductors with no atom heavier than tellurium, r²SCAN's split-off energies were typically 5% under the measured ones (in Carrier and Wei, arXiv:cond-mat/0403409), while its gaps are usually too narrow, and its spin splittings have had only one test against measurement (Sakano et al., arXiv:1205.3005)."}, "notes": ["The bands, and so the gap, were made self-consistent with spin–orbit coupling, with no atom moved.", "The crystal has an inversion, which with time reversal keeps every level twofold, so no band's spins are split.", "Coordinates of k are in the reciprocal axes of the conventional cell.", "The remaining notes are on the crystal's structure and ground state.", "Nearly all the compounds of Fr from which the hull is built are copies of like elements' compounds, so a missing competing phase is likelier than usual."], "caution": "The crystal's structure or ground state is in some doubt; see the notes after the results.", "values": {"r²SCAN_gap_without_the_coupling_eV": 0.9, "r²SCAN_gap_with_the_coupling_eV": 0.9, "valence_top_at": "zone-boundary point k = (0.5, 0.5, −0.5)", "conduction_bottom_at": "Γ", "valence_spin_splitting_meV": 0, "valence_spin_splitting_coefficient_α_eV_Å": 0, "conduction_spin_splitting_meV": 0, "conduction_spin_splitting_coefficient_α_eV_Å": 0}, "structure": {"cell": {"a": 13.677, "b": 7.113, "c": 9.94, "beta": 127.9}, "sites": [["Fr", "4i", 0.2069, 0, 0.8194], ["Rb", "4i", 0.4207, 0, 0.6514], ["V", "4i", 0.1088, 0, 0.1681], ["S", "4g", 0, 0.2456, 0], ["S", "4i", 0.1132, 0, 0.3871], ["S", "4i", 0.2928, 0, 0.2402]], "relaxed_in": "r²SCAN+rVV10", "starting_structure": "a guess, made by putting other elements into another crystal's structure, with its cell estimated from like compounds, by learned potentials and a fit to DFT's volumes"}, "ground_state": {"method": "r²SCAN+rVV10", "program": "dft", "energy_above_hull_meV_per_atom": 0, "magnetic_order": "none"}, "notes_on_the_results": {"notes": ["Without the coupling, neither edge is a threefold level that lies clear of the other bands, so no split-off energy is given.", "The remaining notes are on the crystal's structure and ground state.", "The crystal's relaxation began in space group P-1 with 12 atoms in the primitive cell, and ended within 0.03 Å of the higher symmetry of space group C2/m.", "At its size, the gap in r²SCAN+rVV10 is typically 20 to 40% too narrow, by our tests, and can be under half the real one."]}, "run_times": {"this_property": ["r²SCAN single point (12 atoms, 36 k-points): 29 s on 4 vCPUs (Intel Xeon).", "r²SCAN single point (12 atoms, 120 k-points): 21 s on 16 vCPUs (Intel Xeon).", "r²SCAN single point with band energies, 3 runs (12 atoms, 80 k-points): from 16 s (bands at 15 k-points) to 47 s (bands at 202 k-points) on 16 vCPUs (Intel Xeon), summing to 94 s.", "r²SCAN+SOC single point with band energies (12 atoms, 48 k-points, with a search for the band edges over many further k-points): 11 min on 16 vCPUs (Intel Xeon).", "Together these used 3.6 vCPU-hours."]}}